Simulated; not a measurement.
{"formula": "MgVB4", "space_group": "P6/mmm", "property": "magnetic ground state among collinear orders", "method": {"name": "r²SCAN", "program": "dft", "known_error": "On metals of V to Ni other than oxides and halides in our tests, it told rightly whether a magnet has a net moment or is an antiferromagnet in 82 of 96, made strong magnets' net moments 14% too large on average, and gave moments to 13 of 22 that have no magnetic order. Its competing phases and elements may have used any of our builds. Put on one zero, their energies agreed within 0.13 meV per atom in nine of ten, but about one magnetic run in fifty ended in another state."}, "notes": ["The moments are spins alone, and a site's is that within a sphere whose radius is about 0.4 of its atom's shortest bond.", "Plain r²SCAN's moments in the antiferromagnetic metals that we tested were about right where the measured ones are large, but 1 to 2 μB too high where those are about 2 μB or less. Plain r²SCAN also gives moments, small or large, to many metals that have no magnetic order."], "caution": "Some of these results are doubtful; see the notes after them.", "values": {"magnetic_order": "antiferromagnetic", "kind_of_order_is_decided_in_this_method": true, "net_moment_μB_per_formula_unit": 0.0, "site_moments_μB": {"V": [0.82, -0.82]}, "list_of_orders": [{"order": "the ground state's order (spins opposed in 2/3 of the V–V pairs at 2.98 Å and all at 6.73 Å)", "energy_meV_per_magnetic_atom": -39}, {"order": "spins opposed in 2/3 of the V–V pairs at 2.98 Å and none at 6.73 Å", "energy_meV_per_magnetic_atom": -37}, {"order": "parallel spins (0.3 μB on V)", "energy_meV_per_magnetic_atom": 0}, {"order": "spins opposed in none of the V–V pairs at 2.98 Å and all at 6.73 Å (0.3 μB on V)", "energy_meV_per_magnetic_atom": 4.7}]}, "structure": {"cell": {"a": 2.994, "c": 6.737}, "sites": [["Mg", "1a", 0, 0, 0], ["V", "1b", 0, 0, 0.5], ["B", "4h", "1/3", "2/3", 0.2694]], "relaxed_in": "r²SCAN", "starting_structure": "a calculated one, made by putting other elements into a structure from the Materials Project or the Crystallography Open Database and relaxing it with the learned potential PET-OMat"}, "ground_state": {"method": "r²SCAN", "program": "dft", "energy_above_hull_meV_per_atom": 14}, "notes_on_the_results": {"notes": ["By their coarse meshes of k-points, the list's energies can be several meV off.", "Spins are opposed in 2/3 of the V–V pairs at 2.99 Å. The spins form alternating (101) layers, 2.4 Å apart.", "This is the lowest state found from six collinear starts. The list's distances and energies, per V, are from rougher runs with fewer k-points, on the structure relaxed from parallel spins. With the two compared states relaxed and with the full k-points, this state lies 41 meV per V below parallel spins. The list leaves out the state without moments, which lies at +14.1.", "This order opposes as many of the nearest spins as it can, but they form triangles, whose three spins can't all be opposed. So a non-collinear order, which this search leaves out, may be lower."]}}